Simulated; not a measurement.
{"formula": "Y(CN2)F", "space_group": "P2_1/m", "property": "orbital make-up of the electronic states", "method": {"name": "r²SCAN, with Löwdin's projections of the states", "program": "our DFT code", "known_error": "In our tests on 61 crystals, our DFT code and VASP agreed within 0.05 eV on a centre and 1 point on a share nine times in ten, but another choice of orbitals often changes a share by 10 to 60% of itself, and typically moves a centre by 0.1 eV, or by 0.3 for an early metal's d and 0.7 for a metal's p."}, "notes": ["Our DFT code projects the states on free atoms' orbitals, made orthogonal by Löwdin's method, and our own script averages over energy, so counts and shares are approximate.", "A shell's centre is the mean energy of the middle 80% of its filled states, over all its element's atoms, and its marks are the means around their 10% and 90% points. Its count includes its share of the bonds, so a formally empty shell has one too.", "What a shell has below the lowest energy that is counted, as in the 2s bands of N, O and F, is left out, so its count can be short.", "Energies are from the valence-band top, and states are counted down to −12 eV. A shell may have gaps between its marks, so its centre is a mean and needn't be a level. Weight in a distant band can pull a mark far out, and the centre too.", "The shares of the highest filled and the lowest empty state are means over any states that are degenerate with them. Those within 0.3 eV can differ, since a flatter band nearby can outweigh that state.", "The rest of the states lies in shells that aren't named, such as most elements' outer s, or in no orbital, as between the atoms. Most metals' empty p shells aren't projected on, so their neighbours' counts and shares take in part of that weight.", "The d shell of Y is wide enough to take in part of the neighbours' states, so its weight in the filled states can be too high.", "The remaining notes are on the crystal's structure and ground state.", "The gap in r²SCAN is typically 20 to 30% too narrow, by our tests."], "structure": {"cell": {"a": 5.421, "b": 3.504, "c": 6.452, "beta": 97.38}, "sites": [["Y", "2e", 0.1443, 0.25, 0.2687], ["C", "2e", 0.3517, 0.25, 0.8318], ["N", "2e", 0.1381, 0.25, 0.8803], ["N", "2e", 0.5595, 0.25, 0.7831], ["F", "2e", 0.8346, 0.25, 0.4867]], "relaxed_in": "r²SCAN", "starting_structure": "a calculated one from the Alexandria database"}, "values": {"filled_shells": {"Y 4d": {"electrons_per_atom": 1.2, "centre_eV": -4.26, "lower_mark_eV": -6.4, "upper_mark_eV": -0.9}, "C 2p": {"electrons_per_atom": 1.9, "centre_eV": -4.72, "lower_mark_eV": -6.0, "upper_mark_eV": -3.5}, "N 2p": {"electrons_per_atom": 3.9, "centre_eV": -3.21, "lower_mark_eV": -6.2, "upper_mark_eV": -0.6}, "F 2p": {"electrons_per_atom": 5.6, "centre_eV": -4.55, "lower_mark_eV": -5.9, "upper_mark_eV": -3.4}}, "shares_within_0.3_eV_of_the_valence_band_top_percent": {"N 2p": 92, "Y 4d": 3, "F 2p": 1, "C 2p": 1, "the rest": 3}, "shares_within_0.3_eV_of_the_conduction_band_bottom_percent": {"Y 4d": 77, "C 2p": 11, "N 2p": 4, "F 2p": 2, "the rest": 6}, "shares_of_the_highest_filled_state_percent": {"N 2p": 97, "Y 4d": 1, "the rest": 2}, "shares_of_the_lowest_empty_state_percent": {"Y 4d": 77, "C 2p": 12, "N 2p": 5, "F 2p": 1, "the rest": 6}}, "ground_state": {"method": "r²SCAN", "program": "our DFT code", "energy_above_hull_meV_per_atom": 12, "magnetic_order": "none"}, "run_times": {"this_property": ["Our DFT code, r²SCAN single point with density of states (10 atoms, 140 k-points, 1,584-point k-mesh for the density of states): 12 s on 16 vCPUs (AMD EPYC)."]}}